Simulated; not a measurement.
{"formula": "BaCu(CO3)F2", "space_group": "Pbcm", "property": "magnetic ground state among collinear orders", "method": {"name": "r²SCAN", "program": "dft", "known_error": "On insulators without a U in our tests, it told rightly whether a magnet has a net moment or is an antiferromagnet in 124 of 135, missed measured ordered moments by 0.4 μB on average, and gave an order to 9 of 22 that really have none."}, "notes": ["The moments are spins alone, and a site's is that within a sphere whose radius is about 0.4 of its atom's shortest bond.", "A label such as O1 counts that element's sites, in the structure's order."], "caution": "Some of these results are doubtful; see the notes after them.", "values": {"magnetic_order": "ferromagnetic", "kind_of_order_is_decided_in_this_method": false, "net_moment_μB_per_formula_unit": 1.0, "magnetisation_T": 0.12, "site_moments_μB": {"Cu": 0.72, "O1": 0.05, "O3": 0.05, "F": 0.07}, "list_of_orders": [{"order": "parallel spins", "energy_meV_per_magnetic_atom": 0}, {"order": "spins opposed in none of the Cu–Cu pairs at 4.89 Å, none at 4.91 Å and half at 5.52 Å", "energy_meV_per_magnetic_atom": 0.0}, {"order": "spins opposed in none of the Cu–Cu pairs at 4.89 Å, none at 4.91 Å and all at 5.52 Å", "energy_meV_per_magnetic_atom": 0.1}, {"order": "spins opposed in none of the Cu–Cu pairs at 4.89 Å, all at 4.91 Å and none at 5.52 Å", "energy_meV_per_magnetic_atom": 0.5}, {"order": "spins opposed in all of the Cu–Cu pairs at 4.89 Å, all at 4.91 Å and none at 5.52 Å", "energy_meV_per_magnetic_atom": 1.7}]}, "structure": {"cell": {"a": 4.91, "b": 8.52, "c": 9.536}, "sites": [["Ba", "4c", 0.2262, 0.25, 0], ["Cu", "4d", 0.256, 0.5868, 0.25], ["C", "4d", 0.2908, 0.9166, 0.25], ["O", "4d", 0.1185, 0.803, 0.25], ["O", "4d", 0.2105, 0.0577, 0.25], ["O", "4d", 0.4509, 0.3847, 0.25], ["F", "8e", 0.2604, 0.5854, 0.0495]], "relaxed_in": "r²SCAN", "starting_structure": "a measured one from the Crystallography Open Database"}, "ground_state": {"method": "r²SCAN", "program": "dft", "energy_above_hull_meV_per_atom": 0}, "notes_on_the_results": {"notes": ["By their coarse meshes of k-points, the list's energies can be several meV off.", "The magnetic order is undecided, since the lowest states are too close to rank with confidence. One of them has opposed spins and no net moment, and the values are for another.", "This is the lowest state found from 15 collinear starts. The list's distances and energies, per Cu, are from rougher runs with fewer k-points, on the structure relaxed from parallel spins. In the rougher runs, an opposed order at +1.7 meV per Cu has a gap in r²SCAN that is 0.20 eV wider than parallel spins'. The list leaves out further states, from +0.6 up.", "Without a U, the gap in r²SCAN of a compound with moments on an open d shell can be several times too narrow."]}}